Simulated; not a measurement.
{"formula": "CsSO2F", "space_group": "Pnma", "property": "orbital make-up of the electronic states", "method": {"name": "r²SCAN, with Löwdin's projections of the states", "program": "our DFT code", "known_error": "In our tests on 61 crystals, our DFT code and VASP agreed within 0.05 eV on a centre and 1 point on a share nine times in ten, but another choice of orbitals often changes a share by 10 to 60% of itself, and typically moves a centre by 0.1 eV, or by 0.3 for an early metal's d and 0.7 for a metal's p."}, "notes": ["Our DFT code projects the states on free atoms' orbitals, made orthogonal by Löwdin's method, and our own script averages over energy, so counts and shares are approximate.", "A shell's centre is the mean energy of the middle 80% of its filled states, over all its element's atoms, and its marks are the means around their 10% and 90% points. Its count includes its share of the bonds, so a formally empty shell has one too.", "What a shell has below the lowest energy that is counted, as in the 2s bands of N, O and F, is left out, so its count can be short.", "Energies are from the valence-band top, and states are counted down to −12 eV, or −17 for Cs 5p. A shell may have gaps between its marks, so its centre is a mean and needn't be a level. Weight in a distant band can pull a mark far out, and the centre too.", "The shares of the highest filled and the lowest empty state are means over any states that are degenerate with them. Those within 0.3 eV can differ, since a flatter band nearby can outweigh that state.", "The rest of the states lies in shells that aren't named, such as most elements' outer s, or in no orbital, as between the atoms. Most metals' empty p shells aren't projected on, so their neighbours' counts and shares take in part of that weight.", "The empty d shell of Cs isn't projected on, so the other atoms' shares take in part of that weight.", "These states are calculated without spin–orbit coupling, which would split Cs 5p.", "The remaining notes are on the crystal's structure and ground state.", "The gap in r²SCAN is typically 20 to 30% too narrow, by our tests."], "structure": {"cell": {"a": 7.868, "b": 6.734, "c": 7.96}, "sites": [["Cs", "4c", 0.1414, 0.25, 0.1112], ["S", "4c", 0.0648, 0.25, 0.6323], ["O", "8d", 0.0965, 0.0695, 0.7315], ["F", "4c", 0.2496, 0.25, 0.5076]], "relaxed_in": "r²SCAN", "starting_structure": "a calculated one from the Materials Project"}, "values": {"filled_shells": {"Cs 5p": {"electrons_per_atom": 6.0, "centre_eV": -6.0, "lower_mark_eV": -6.6, "upper_mark_eV": -4.9}, "S 3p": {"electrons_per_atom": 2.1, "centre_eV": -4.95, "lower_mark_eV": -7.5, "upper_mark_eV": -0.4}, "O 2p": {"electrons_per_atom": 4.9, "centre_eV": -2.83, "lower_mark_eV": -6.5, "upper_mark_eV": -0.6}, "F 2p": {"electrons_per_atom": 5.5, "centre_eV": -3.84, "lower_mark_eV": -7.2, "upper_mark_eV": -2.0}}, "shares_within_0.3_eV_of_the_valence_band_top_percent": {"O 2p": 53, "S 3p": 16, "F 2p": 9, "the rest": 22}, "shares_within_0.3_eV_of_the_conduction_band_bottom_percent": {"S 3p": 52, "O 2p": 21, "F 2p": 11, "the rest": 16}, "shares_of_the_highest_filled_state_percent": {"O 2p": 54, "S 3p": 17, "F 2p": 8, "the rest": 21}, "shares_of_the_lowest_empty_state_percent": {"S 3p": 53, "O 2p": 19, "F 2p": 11, "the rest": 17}}, "ground_state": {"method": "r²SCAN", "program": "our DFT code", "energy_above_hull_meV_per_atom": 53, "magnetic_order": "none"}, "notes_on_the_results": {"notes": ["The highest energy at which Cs 5p holds most of the states is −5.58 eV, and the next band begins 0.15 eV above that."]}, "run_times": {"this_property": ["Our DFT code, r²SCAN single point with density of states (20 atoms, 4×4×4 k-mesh, 441-point k-mesh for the density of states): 26 s on 16 vCPUs (AMD EPYC)."]}}